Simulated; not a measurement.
{"formula": "Y2ScAu", "space_group": "Imm2", "property": "plasma frequency and Fermi velocity", "method": {"name": "r²SCAN", "program": "The DFT code and BoltzTraP2 26.3.1", "known_error": "In our tests on 28 metals, its plasma frequencies missed the measured ones by 13% in the median and were mostly too high, most of all in the magnets Fe and FeSn, at 1.7 and 2.6 times the measured."}, "notes": ["BoltzTraP2 interpolated the bands from 766 irreducible k-points. The sums over the Fermi surface are at 300 K, without spin–orbit coupling. The plasma frequency is Drude's, unscreened. All electrons are taken to have one mean free path λ, which isn't calculated. Correlations that make electrons heavier are left out."], "values": {"plasma_frequency_eV": 3.25, "rms_fermi_velocity_1e5_m_per_s": 3.59, "resistivity_times_mean_free_path_1e-16_ohm_m2": 18.0, "lowest_plasma_frequency_eV": 2.83, "highest_plasma_frequency_eV": 3.82, "resistivity_times_mean_free_path_along_best_axis_1e-16_ohm_m2": 15.4, "resistivity_times_mean_free_path_along_worst_axis_1e-16_ohm_m2": 20.8}, "structure": {"cell": {"a": 3.623, "b": 5.174, "c": 11.095}, "sites": [["Y", "2a", 0, 0, 0], ["Y", "2b", 0, 0.5, 0.2091], ["Sc", "2a", 0, 0, 0.4131], ["Au", "2b", 0, 0.5, 0.7215]], "relaxed_in": "r²SCAN", "starting_structure": "a calculated one from the Alexandria database"}, "ground_state": {"method": "r²SCAN", "program": "dft", "energy_above_hull_meV_per_atom": 107, "magnetic_order": "none"}, "notes_on_the_results": {"notes": ["The plasma frequency is 3.82 eV along a, 3.01 along c and 2.83 along b, with a root mean square of 3.25. On their own k-mesh, these sums have 0.81 states per eV and atom at the Fermi level.", "The resistivity times λ is 15.4 × 10⁻¹⁶ Ω m² along a, 18.5 along b and 20.8 along c, with a harmonic mean of 18.0."]}, "run_times": {"this_property": ["r²SCAN single point with band energies, 4 runs (4 atoms, 480 k-points): from 13 s (bands at 322 k-points) to 35 s (bands at 320 k-points) on 4 vCPUs (AMD EPYC), summing to 86 s.", "r²SCAN single point with band energies (4 atoms, 480 k-points, bands at 766 k-points): 11 s on 16 vCPUs (AMD EPYC).", "BoltzTraP2, band interpolation and Boltzmann transport, 3 runs (4 atoms, 4 bands): from 3 s (112 irreducible k-points) to 6 s (766 irreducible k-points) on 4 vCPUs (AMD EPYC), summing to 13 s.", "Together these used 9.5 vCPU-minutes."]}}